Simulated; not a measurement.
{"formula": "BaFe2S4", "space_group": "I4/m", "property": "altermagnetism and spin splitting", "method": {"name": "r²SCAN", "program": "dft", "known_error": "Its classing of a given order agreed with a second analysis for all 137 antiferromagnets in our tests, so it is as sure as the calculated order and structure."}, "notes": ["The remaining notes are on the crystal's structure and ground state.", "A real form can lie above another if it is made at high pressure or temperature. DFT can also misrank two forms, as r²SCAN puts rutile above anatase, and hcp Co above bcc.", "r²SCAN can choose the wrong magnetic order, or give one to a crystal that really has none."], "caution": "The crystal's structure or ground state is in some doubt; see the notes after the results.", "structure": {"cell": {"a": 7.752, "c": 5.351}, "sites": [["Ba", "2a", 0, 0, 0], ["Fe", "4d", 0, 0.5, 0.25], ["S", "8h", 0.1945, 0.3801, 0]], "relaxed_in": "r²SCAN", "starting_structure": "a calculated one from the Materials Project"}, "values": {"is_altermagnet": false, "largest_spin_moment_within_a_sphere_μB": 3.16}, "ground_state": {"method": "r²SCAN", "program": "dft", "energy_above_hull_meV_per_atom": 9, "magnetic_order": "antiferromagnetic"}, "notes_on_the_results": {"notes": ["In the calculated order, spins are opposed in all of the Fe–Fe pairs at 2.68 Å. The real crystal's pattern can be another.", "It isn't an altermagnet, since an inversion takes one spin's atoms to the other's, which makes the two spins' bands the same at every k-point. None of the orders that were searched is one.", "The remaining notes are on the crystal's structure and ground state.", "The crystal lies 9 meV per atom above another structure of this formula, one from the Materials Project in space group I422.", "Without a U, the gap in r²SCAN of a compound with moments on an open d shell can be several times too narrow."]}}